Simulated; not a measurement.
{"formula": "TbPO4", "space_group": "I4_1/amd", "property": "the elastic constants, and the bulk, shear and Young's moduli", "method": {"name": "small strains, starting from the crystal as relaxed in r²SCAN+rVV10", "program": "our DFT code", "run_in": "r²SCAN+rVV10", "as_run": ["Our DFT code strained the relaxed crystal, in r²SCAN+rVV10."], "in_general": "The cell is strained slightly along each independent direction, its atoms are relaxed, and the elastic constants are read from the stresses, in the ground state's own method and magnetic order. The moduli are Hill's means for a dense polycrystal at 0 K. They say how a perfect crystal gives at first, and nothing of when it yields or breaks. Our DFT code, VASP or ABINIT gives the forces and stresses, and our own scripts fit the constants to them. Outside our DFT code they also relax the atoms, and they correct VASP's stress for its cutoff.", "caveats": ["Our PAW files hold the 4f electrons of Tb in the core, as those of a trivalent ion, so its 4f moments and levels are left out unless a method treats that shell by name."]}, "notes": ["Our DFT code strained the relaxed crystal, in r²SCAN+rVV10."], "caution": "Some of these results are doubtful; see the notes after them.", "structure": {"origin_choice": 2, "cell": {"a": 6.896, "c": 6.036}, "sites": [["Tb", "4a", 0, 0.75, 0.125], ["P", "4b", 0, 0.25, 0.375], ["O", "16h", 0, 0.075, 0.2163]], "relaxed_in": "r²SCAN+rVV10", "starting_structure": "a measured one from the Crystallography Open Database"}, "values": {"bulk_modulus_in_GPa": 161, "shear_modulus_in_GPa": 65, "Young's_modulus_in_GPa": 173}, "notes_on_the_results": {"notes": ["Elastic constants in GPa (atoms relaxed under strains of about 1%, x along a and y in the plane of a and b): C₁₁ = 305, C₁₂ = 33.1, C₁₃ = 105, C₃₃ = 387, C₄₄ = 76.5, C₆₆ = 15.6.", "A polycrystal, by Hill's mean: bulk modulus 161 GPa, shear modulus 65.4 GPa, Young's modulus 173 GPa, Poisson's ratio 0.32. The crystal is so anisotropic that the mean is only a rough guide, since Reuss's and Voigt's bounds put the shear modulus between 46.8 and 84.0 GPa."]}, "run_times": {"this_calculation": ["Our DFT code, r²SCAN+rVV10 relaxation in a fixed cell for the elastic constants, 4 runs (12 atoms, 5×5×5 k-mesh): from 9 s (4 steps) to 18 s (6 steps) on 16 vCPUs (AMD EPYC), summing to 59 s."]}}